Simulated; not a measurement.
{"formula": "MnAu2F8", "space_group": "P2_1/c", "property": "effective masses", "method": {"name": "r²SCAN+U without spin–orbit coupling or phonons, as the bare bands' conductivity masses, averaged over each edge's carriers at 300 K", "program": "The DFT code and BoltzTraP2 26.3.1"}, "notes": ["A carrier's mass is the harmonic mean over directions.", "The distance to the next band is the least at one k-point, among the states within 0.1 eV of the edge.", "Spin–orbit coupling on its heavy atoms can change the masses markedly.", "The moments are held in their order, which a real crystal may have lost at 300 K. Another order, even of nearly the same energy, can halve or double a heavy mass.", "Values are capped at 50 mₑ. A heavier mass is only rough, and the interpolation's noise can make it far too light.", "These masses can depend strongly on the U, and with the same U two codes differed by a quarter in one of our tests. Real carriers in such a crystal may hop as small polarons, which are left out.", "The remaining notes are on the crystal's structure and ground state.", "In our tests on five chlorides and bromides, the gap in r²SCAN with a U was up to 1.5 eV too narrow. We have tested no fluoride, whose gap may be several eV too narrow.", "r²SCAN+U can choose the wrong magnetic order, or give one to a crystal that really has none."], "caution": "Some of these results are doubtful; see the notes after them.", "structure": {"cell": {"a": 5.644, "b": 5.527, "c": 11.07, "beta": 110.07}, "sites": [["Mn", "2a", 0, 0, 0], ["Au", "4e", 0.3681, 0.2008, 0.3358], ["F", "4e", 0.0715, 0.1012, 0.1928], ["F", "4e", 0.1732, 0.2004, 0.4524], ["F", "4e", 0.3325, 0.6963, 0.5238], ["F", "4e", 0.4417, 0.6974, 0.2777]], "relaxed_in": "r²SCAN+U (U = 1.7 eV on Mn)", "starting_structure": "a guess, made by putting other elements into another crystal's structure, and relaxing or resizing it with learned potentials"}, "values": {"electron_mass_mₑ": 2.2, "electron_masses_by_direction_mₑ": {"at 27° from [101]": 1.0, "at 10° from [10−1]": 2.7, "along b": "over 50"}, "electron_density_of_states_mass_mₑ": 6.5, "effective_density_of_conduction_states_at_300_K_per_cm3": 4.2e+20, "distance_to_the_next_conduction_band_of_its_spin_eV": 0.0, "hole_mass_mₑ": 33, "hole_masses_by_direction_mₑ": {"at 5° from c": 21, "along b": 26, "at 5° from the normal to the bc plane": "over 50"}, "hole_density_of_states_mass_mₑ": 14, "effective_density_of_valence_states_at_300_K_per_cm3": 1.3e+21, "distance_to_the_next_valence_band_of_its_spin_eV": 0.0}, "ground_state": {"method": "r²SCAN+U", "program": "dft", "energy_above_hull_meV_per_atom": 14, "magnetic_order": "antiferromagnetic"}, "notes_on_the_results": {"notes": ["Electrons: 1.03 mₑ at 27° from [101], 2.69 at 10° from [10−1] and 210 along b, with a harmonic mean of 2.23. Their density-of-states mass, with all bands and valleys, is 6.50 mₑ. At the edge's own wavevector, the next band of its spin lies 0.02 eV higher. Among the states within 0.1 eV of the edge, that vertical distance falls to zero.", "Holes: 21.0 mₑ at 5° from c, 26.5 along b and 150 at 5° from the normal to the bc plane, with a harmonic mean of 32.6. Their density-of-states mass, with all bands and valleys, is 13.6 mₑ. At the edge's own wavevector, the next band of its spin lies 0.04 eV lower. Among the states within 0.1 eV of the edge, that vertical distance falls to zero.", "The gap of these bands, 1.51 eV, is well under HSE06's, 2.64, so their edges may be other states than the real ones, or have other shapes.", "The magnetic cell is twice as large as the crystal's primitive cell. That folds the bands, so the next band can be the same one, brought from another wavevector."], "on_the_method": {"known_error": "We have no test on magnets or on bands as narrow as its holes', whose masses depend strongly on the functional and the U, and whose real carriers often hop as small polarons."}}, "run_times": {"this_property": ["r²SCAN+U single point with band energies (44 atoms, 72 k-points, bands at 28 k-points, spin-polarised): 63 s on 16 vCPUs (AMD EPYC).", "r²SCAN+U single point with band energies, 9 runs (44 atoms, 72 k-points, spin-polarised): from 36 s (bands at 1 k-point) to 4.6 min (bands at 194 k-points) on 16 vCPUs (AMD EPYC), summing to 24 min.", "BoltzTraP2, band interpolation and Boltzmann transport (44 atoms, 24 bands, 475 irreducible k-points): 15 s on 4 vCPUs (Intel Xeon).", "Together these used 6.6 vCPU-hours."]}}